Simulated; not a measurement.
{"formula": "Ti2CuAu", "space_group": "P4mm", "property": "Bader charges", "method": {"name": "r²SCAN, with Bader's analysis of an all-electron density by linearised augmented plane waves (LAPW), on the structure that was relaxed by PAW", "program": "The DFT code, after a first analysis in the DFT code", "known_error": "LAPW is used since a first analysis by PAW showed a very flat density between the atoms. There a small change of the density can create, remove or multiply the electrons outside the atoms, and the DFT code warns that even a small error or strain can change an atom's charge by over 1 e. We give no figure for LAPW's own error, and these values are for one functional, one volume and one k-mesh, and for its default basis. A larger basis can still change or remove a faint maximum."}, "notes": ["A Bader charge is not an oxidation state: in a salt it's usually smaller, and in an alloy it also counts how the atoms share the space.", "Our own script averages the atoms' charges, and gives any maximum of the density on a bond between two like atoms of a non-metal or metalloid to those atoms.", "Electrons between the atoms, as in an electride, count as an atom's unless the density has a maximum there.", "The values leave out spin–orbit coupling."], "structure": {"cell": {"a": 3.218, "c": 5.975}, "sites": [["Ti", "1a", 0, 0, 0], ["Ti", "1b", 0.5, 0.5, 0.2778], ["Cu", "1a", 0, 0, 0.5001], ["Au", "1b", 0.5, 0.5, 0.7483]], "relaxed_in": "r²SCAN", "starting_structure": "a calculated one from the Open Quantum Materials Database"}, "values": {"mean_charges_e": {"Ti": 0.93, "Cu": -0.54, "Au": -1.19}, "mean_basin_volumes_Å3": {"Ti": 12.4, "Cu": 14.9, "Au": 21.5}, "electrons_outside_the_atoms_per_formula_unit": 0.13}, "ground_state": {"method": "r²SCAN", "program": "dft", "energy_above_hull_meV_per_atom": 6, "magnetic_order": "none"}, "notes_on_the_results": {"notes": ["The density has maxima away from the nuclei, whose 0.13 electrons per formula unit belong to no atom.", "Those maxima are faint: on the way to a nearby nucleus the density falls by at most 0.24%. The charges of a formula unit's atoms add up to the electrons outside the atoms, and so depend on them too.", "No other run in this record confirms LAPW's figures."]}, "run_times": {"this_property": ["r²SCAN single point with Bader charges (4 atoms, 3,388 k-points): 27 s on 4 vCPUs (AMD EPYC).", "r²SCAN all-electron LAPW single point with Bader charges (4 atoms, 3,388 k-points): 3.3 min on 4 vCPUs (Intel Xeon).", "Together these used 15 vCPU-minutes."]}}